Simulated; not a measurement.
{"formula": "LuTeI", "space_group": "P3m1", "property": "band gap", "method": {"name": "HSE06, without phonons or spin–orbit coupling, but for the values that name the coupling", "program": "dft", "known_error": "In our tests on 150 semiconductors to which it gave 1 to 4 eV, HSE06 missed the measured gap by 0.3 eV on average, and was up to about 1 eV too narrow in ionic ones."}, "notes": ["The change that spin–orbit coupling makes to the gap is from HSE06 made self-consistent with it.", "In our tests on 16 gaps under 4 eV, HSE06 with the coupling was 0.2 eV narrower than measured on average, and it can be 1 eV narrower in an ionic crystal."], "structure": {"cell": {"a": 4.246, "c": 6.894}, "sites": [["Lu", "1a", 0, 0, 0], ["Te", "1b", "1/3", "2/3", 0.2298], ["I", "1c", "2/3", "1/3", 0.7209]], "relaxed_in": "r²SCAN+rVV10", "starting_structure": "a calculated one from the Alexandria database"}, "values": {"band_gap_eV": 2.54, "gap_type": "indirect", "valence_top_at": "Γ", "conduction_bottom_at": "M", "least_direct_gap_eV": 3.29, "least_direct_gap_at": "M", "band_gap_with_spin_orbit_eV": 2.23, "least_direct_gap_with_spin_orbit_eV": 3.11}, "ground_state": {"method": "r²SCAN+rVV10", "program": "dft", "energy_above_hull_meV_per_atom": 45, "band_gap_eV": 2.12, "band_gap_with_spin_orbit_eV": 1.84, "magnetic_order": "none"}, "run_times": {"this_property": ["HSE06 single point with band energies, 3 runs (3 atoms): from 8 s (36 k-points, bands at 1 k-point) to 21 s (108 k-points, bands at 2 k-points) on 16 vCPUs (Intel Xeon), summing to 41 s.", "HSE06+SOC single point with band energies (3 atoms, 36 k-points, bands at 1 k-point): 37 s on 16 vCPUs (Intel Xeon).", "Together these used 21 vCPU-minutes."]}}